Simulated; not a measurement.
{"formula": "Ta2VSi6", "space_group": "C222", "property": "electric field gradients and quadrupole couplings", "method": {"name": "r²SCAN", "program": "dft", "known_error": "In our tests on 74 crystals, 83 quadrupole couplings of various elements lay typically 10% from the measured ones, and within 25% four times in five, though small ones can be far off."}, "notes": ["The gradients are for atoms at rest. Vzz is the tensor's principal value of largest size. A coupling is the size of eQVzz/h, for the isotope's tabulated quadrupole moment Q (Stone, IAEA, INDC(NDS)-0833, 2021). A site's number counts its element's sites in the structure's order.", "Spin–orbit coupling is left out, which can move the gradients at and beside Ta. In our tests it moved some heavy elements' by next to nothing, and Bi's in Bi₂Se₃ by over half."], "caution": "Some of these results are doubtful; see the notes after them.", "values": {"sites": {"Ta": {"Vzz_1e21_V_per_m2": -7.17, "asymmetry": 0.54, "isotope": "181Ta", "quadrupole_coupling_size_MHz": 550, "highest_NQR_line_MHz": 114}, "V": {"Vzz_1e21_V_per_m2": 2.33, "asymmetry": 0.71, "Vzz_axis": "along b (towards a neighbouring Si)", "isotope": "51V", "quadrupole_coupling_size_MHz": 2.93, "highest_NQR_line_MHz": 0.594}, "Si1": {"Vzz_1e21_V_per_m2": -3.2, "asymmetry": 0.12}, "Si2": {"Vzz_1e21_V_per_m2": -2.09, "asymmetry": 0.7}}}, "structure": {"cell": {"a": 4.679, "b": 8.21, "c": 6.485}, "sites": [["Ta", "4k", 0.25, 0.25, 0.664], ["V", "2a", 0, 0, 0], ["Si", "4g", 0, 0.3419, 0], ["Si", "8l", 0.2434, 0.423, 0.3265]], "relaxed_in": "r²SCAN", "starting_structure": "a calculated one from the Alexandria database"}, "ground_state": {"method": "r²SCAN", "program": "dft", "energy_above_hull_meV_per_atom": 20, "magnetic_order": "none"}, "notes_on_the_results": {"notes": ["By Löwdin's projections, V's d orbitals hold 4.18 electrons, and dxy + dx²−y² − (dxz + dyz)/2 − dz² is +0.14, with z along the axis of Vzz. These counts move charge from anions to cations, so they compare only between sites with like neighbours, and to about 0.03 electron. A positive imbalance makes Vzz more positive, but uneven p orbitals, which aren't counted, often outweigh it.", "At Ta, Si1 and Si2, a coarser mesh of k-points may change the gradient by up to a quarter, or by 0.04 × 10²¹ V/m² where it is small."]}, "run_times": {"this_property": ["r²SCAN single point with electric field gradients, 2 runs (9 atoms): 10 s (1,764 k-points) and 28 s (3,300 k-points) on 16 vCPUs (AMD EPYC).", "r²SCAN single point (9 atoms, 756 k-points): 33 s on 4 vCPUs (AMD EPYC).", "Together these used 12 vCPU-minutes."]}}